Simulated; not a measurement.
{"formula": "LiBa2NpO6", "space_group": "C2/m", "property": "band gap", "method": {"name": "HSE06, without phonons or spin–orbit coupling, but for the values that name the coupling", "program": "dft", "known_error": "In our three tests on gaps that end in an empty f level, HSE06 without spin–orbit coupling lay 0 to 1.1 eV above the measured optical gap."}, "notes": ["HSE06's band edges were sought on its k-mesh, at points where the ground state's bands lie at or near their edges, and where its own levels pointed to a narrower gap. So a place that symmetry doesn't fix is usually taken from those bands, and is only rough.", "The change that spin–orbit coupling makes to the gap is from HSE06 made self-consistent with it.", "Coordinates of k are in the reciprocal axes of the conventional cell."], "structure": {"cell": {"a": 10.261, "b": 5.919, "c": 5.943, "beta": 125.39}, "sites": [["Li", "2a", 0, 0, 0], ["Ba", "4i", 0.2505, 0, 0.7507], ["Np", "2d", 0, 0.5, 0.5], ["O", "4i", 0.2604, 0, 0.2869], ["O", "8j", 0.0134, 0.2603, 0.7525]], "relaxed_in": "r²SCAN", "starting_structure": "a calculated one from the Alexandria database"}, "values": {"band_gap_eV": 2.96, "gap_type": "direct", "valence_top_at": "near k = (0, 0.58, 0)", "conduction_bottom_at": "near k = (0, 0.58, 0)", "least_direct_gap_eV": 2.96, "band_gap_with_spin_orbit_eV": 2.61, "least_direct_gap_with_spin_orbit_eV": 2.61}, "ground_state": {"method": "r²SCAN", "program": "dft", "energy_above_hull_meV_per_atom": 0, "band_gap_eV": 1.2, "band_gap_with_spin_orbit_eV": 0.89, "magnetic_order": "none"}, "notes_on_the_results": {"notes": ["The conduction bands are as low at the zone-boundary point k = (0.5, 0.5, 0), to within 0.01 eV."]}, "run_times": {"this_property": ["HSE06 single point with band energies, 2 runs (10 atoms): 23 s (3×3×3 k-mesh, bands at 3 k-points) and 2.2 min (5×5×5 k-mesh, bands at 11 k-points) on 16 vCPUs (AMD EPYC).", "HSE06+SOC single point with band energies (10 atoms, 3×3×3 k-mesh, bands at 3 k-points): 4.3 min on 16 vCPUs (Intel Xeon).", "Together these used 1.8 vCPU-hours."]}}